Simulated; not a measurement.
{"title": "NH₃(g) + CH₃* → NH₂* + CH₄(g), at a surface Ga atom on GaN(10-10), with one Mg atom in the nearest like top site that isn't bonded to the site", "sort": "exchange with a surface group", "process": "epitaxy on GaN from the vapour, or its doping, pretreatment or contamination", "equation": "NH₃(g) + CH₃* → NH₂* + CH₄(g)", "surface": "GaN(10-10), with one Mg atom in the nearest like top site that isn't bonded to the site: the unreconstructed m-plane. It is clean but for the reacting site. The site is two bonded surface atoms (Ga and N), of which the first bears CH₃ and the second H. The step takes place at the first of those two atoms. In the equation, * marks a group on the surface.", "molecules": ["ammonia"], "series": [{"series": "exchange with a surface group, as a guest atom changes (reaction: NH₃(g) + CH₃* → NH₂* + CH₄(g); crystal: GaN; face: (10-10); cover of the other sites: none; other atom's group: H; at a surface Ga atom)", "what_changes": "a guest atom", "here": "with one Mg atom in the nearest like top site that isn't bonded to the site"}], "method": {"slab": "The slab has 6 atomic layers, and was built at the bulk's r²SCAN+rVV10 lattice constants. Its lowest two layers are held, as is the underside's ending of H. The top's reconstruction and cover were chosen, and weren't tested against others. For this record DFT relaxed all but the 48 held atoms of the slab's 117 (Ga₄₇MgCH₂₀N₄₈), in a periodic cell of 12.71 by 10.35 Å at 90° (1.32 nm²) that is 25 Å high.", "dft": "Plane-wave PAW DFT in our DFT code, with a cutoff of 510 eV (around which the plane waves fade out), a 2×2 mesh of k-points shifted from Γ by 0.5 and 0.5 of a step, Gaussian smearing of 0.02 eV and a dipole correction. Each gas is one molecule in a box, at the same cutoff. Structures were converged on r²SCAN+rVV10's own forces, to 0.03 eV/Å unless a doubt says otherwise, by our optimiser, in which a learned potential only chooses the next point. Each energy is then a single point with a search for lower electronic states, magnetic ones included. The values in HSE06-D3(BJ), rev-vdW-DF2 and RPBE are such single points on r²SCAN+rVV10's structures, and not those methods' own minima or saddles. RPBE has no dispersion term, so can put a state that dispersion binds, as it does a large adsorbed molecule, far too high.", "search": "Paths were searched with the potential PET-MAD (PET-MAD-S 1.6, learned from r²SCAN without spin), with D3(BJ) added. From 1 choice of reacting atoms it relaxed 99 poses with the bonds half made, tried to climb from 5 of them to saddles, and drove the bonds from 10 other starts, and found 8 paths, repeats included. 3 of the lowest paths were then tried in DFT. The record gives one that runs downhill from the gas if there is one, and otherwise the lowest, preferring those without side reactions. Each saddle has a negative curvature in DFT, and was followed down on both sides. A lower path, or another reaction altogether, may exist. Any barrier between the gas and the path's start wasn't searched for in DFT.", "zero_point_terms": "They are harmonic, from the vibrations of 13 atoms at and around the reacting bonds, with all the others held. Each is for r²SCAN+rVV10's own states, and needn't suit a method whose value is between others."}, "known_errors": ["This sort of step hasn't been checked against measurements. Where 17 of our saddles' energies from the gas were set against experiments, mostly for small molecules on silicon and metals, r²SCAN+rVV10 was off by 0.38 eV on average (70% of their mean size), and too low in 16. On the same structures the error was 0.30 eV (55%) in rev-vdW-DF2, 0.28 eV (51%) in RPBE.", "In 94 random steps of this kind, a second search with two to four times the tries found a path more than 0.1 eV lower, or one with no barrier, in 6, where barriers averaged 1.0 eV. Six slower ones hadn't ended, and neither search can find a mechanism that wasn't among its routes.", "On our structures, mostly of non-metals, VASP's single points repeated 133 of r²SCAN+rVV10's barriers to 0.008 eV on average (1% of their mean size), and 159 reaction energies to 0.012 eV (1%). A finer k-mesh moved such values by under 0.01 eV on average (under 1%), and by 0.17 eV at most.", "Energies are electronic ones, extrapolated to no smearing, with no zero-point, thermal or entropy terms and no spin–orbit coupling. They hold for this slab and coverage, and the slab's size wasn't varied for this case."], "reacting_bonds": {"site_and_mechanism": "the molecule's H atom bonds to the surface group's C atom, and the rest of the molecule stays on the surface", "bonds_to_form": ["H119–C114"], "bonds_to_break": ["N118–H119", "Ga2–C114"], "pairs_that_the_search_drew_together": ["N118–Ga2"]}, "outcome": "One saddle was found on the path.", "values": [{"quantity": "barrier", "definition": "The energy of the saddle less that of the path's start.", "eV": {"r²SCAN+rVV10": 1.57, "HSE06-D3(BJ)": 1.63, "rev-vdW-DF2": 1.52, "RPBE": 1.56}, "agreement": "The slab's 3 methods with dispersion span 0.11 eV, or 7% of r²SCAN+rVV10's value.", "zero_point_term_to_add_eV": {"r²SCAN+rVV10": -0.15}}, {"quantity": "saddle's energy from the gas", "definition": "The energy of the saddle less that of the reactants apart. It's negative where the saddle lies below the gas's level.", "eV": {"r²SCAN+rVV10": -0.07, "HSE06-D3(BJ)": 0.02, "rev-vdW-DF2": 0.05, "RPBE": 0.62}, "agreement": "The slab's 3 methods with dispersion disagree on the sign, and span 0.12 eV. RPBE, without dispersion, has the opposite sign to r²SCAN+rVV10.", "zero_point_term_to_add_eV": {"r²SCAN+rVV10": -0.03}}, {"quantity": "reverse barrier", "definition": "The energy of the saddle less that of the path's end.", "eV": {"r²SCAN+rVV10": 0.92, "HSE06-D3(BJ)": 0.9, "rev-vdW-DF2": 0.93, "RPBE": 1.11}, "agreement": "The slab's 3 methods with dispersion span 0.03 eV, or 3% of r²SCAN+rVV10's value.", "zero_point_term_to_add_eV": {"r²SCAN+rVV10": -0.11}}, {"quantity": "adsorption energy", "definition": "The energy of the path's start less that of the reactants apart. It's negative where the gas binds, before it reacts. Only places near the reacting sites were searched.", "eV": {"r²SCAN+rVV10": -1.63, "HSE06-D3(BJ)": -1.62, "rev-vdW-DF2": -1.47, "RPBE": -0.95}, "agreement": "The slab's 3 methods with dispersion agree on the sign, and span 0.16 eV, or 10% of r²SCAN+rVV10's value. RPBE, without dispersion, has the same sign as r²SCAN+rVV10.", "zero_point_term_to_add_eV": {"r²SCAN+rVV10": 0.13}}, {"quantity": "reaction energy", "definition": "The energy of the products apart less that of the reactants apart. It's negative where the step releases energy. The surface after was relaxed from this path's end, and may not be in its lowest form.", "eV": {"r²SCAN+rVV10": -0.56, "HSE06-D3(BJ)": -0.45, "rev-vdW-DF2": -0.56, "RPBE": -0.48}, "agreement": "The slab's 3 methods with dispersion agree on the sign, and span 0.11 eV, or 20% of r²SCAN+rVV10's value. RPBE, without dispersion, has the same sign as r²SCAN+rVV10.", "zero_point_term_to_add_eV": {"r²SCAN+rVV10": 0.04}}, {"quantity": "reaction energy to the lowest product found", "definition": "The same equation's energy, to the lowest product of a separate search over sites and conformers, which a learned potential proposed and DFT relaxed. No path to that product was calculated. This case's series take this value. In it Ga2 is bonded to N22, N118, N23 and N6; N118 is bonded to H120, H121, Ga2 and Mg1.", "eV": {"r²SCAN+rVV10": -0.91, "HSE06-D3(BJ)": -0.79, "rev-vdW-DF2": -0.9, "RPBE": -0.89}, "agreement": "The slab's 3 methods with dispersion agree on the sign, and span 0.12 eV, or 13% of r²SCAN+rVV10's value. RPBE, without dispersion, has the same sign as r²SCAN+rVV10."}, {"quantity": "reaction energy before anything leaves", "definition": "The energy of the path's end less that of the reactants apart.", "eV": {"r²SCAN+rVV10": -0.98, "HSE06-D3(BJ)": -0.88, "rev-vdW-DF2": -0.88, "RPBE": -0.49}, "agreement": "The slab's 3 methods with dispersion agree on the sign, and span 0.10 eV, or 10% of r²SCAN+rVV10's value. RPBE, without dispersion, has the same sign as r²SCAN+rVV10.", "zero_point_term_to_add_eV": {"r²SCAN+rVV10": 0.08}}, {"quantity": "desorption energy of what leaves", "definition": "The energy of the products apart less that of the path's end. It includes the surface's relaxation afterwards, and no barrier to it was searched for.", "eV": {"r²SCAN+rVV10": 0.42, "HSE06-D3(BJ)": 0.43, "rev-vdW-DF2": 0.33, "RPBE": 0.02}, "agreement": "The slab's 3 methods with dispersion agree on the sign, and span 0.10 eV, or 24% of r²SCAN+rVV10's value.", "zero_point_term_to_add_eV": {"r²SCAN+rVV10": -0.05}}], "rate_constants": {"about": "log₁₀ of rates in s⁻¹ over one saddle at one site, by harmonic transition-state theory. Each takes its method's energies, and r²SCAN+rVV10's quantum vibrations of the atoms that the zero-point terms cover, with those under 50 cm⁻¹ raised to that. The spread is that of the methods with dispersion. It isn't the whole error, since tunnelling, other paths, anharmonic motion and the other atoms' entropy are left out. None is given where a barrier is too low for the theory, or from a molecule that the method binds by under 3kT. They haven't been checked against measurements, and aren't rates of growth or etching.", "tables": [{"of": "From the gas over the saddle. It's for a free site and an ideal gas at 1 Torr, and holds while adsorbed molecules mostly desorb again. None is given where they would mostly fill the site.", "rates": [{"celsius": 700, "log10_per_second": {"r²SCAN+rVV10": 2.2, "HSE06-D3(BJ)": 1.8, "rev-vdW-DF2": 1.6, "RPBE": -1.3}, "spread_in_decades": 0.6}, {"celsius": 900, "log10_per_second": {"r²SCAN+rVV10": 2.3, "HSE06-D3(BJ)": 1.9, "rev-vdW-DF2": 1.8, "RPBE": -0.7}, "spread_in_decades": 0.5}, {"celsius": 1100, "log10_per_second": {"r²SCAN+rVV10": 2.3, "HSE06-D3(BJ)": 2.0, "rev-vdW-DF2": 1.9, "RPBE": -0.2}, "spread_in_decades": 0.4}]}, {"of": "From the path's start over the saddle. The molecule can desorb instead, so this doesn't rank gases by how readily they react.", "rates": [{"celsius": 700, "log10_per_second": {"r²SCAN+rVV10": 5.6, "HSE06-D3(BJ)": 5.2, "rev-vdW-DF2": 5.8, "RPBE": 5.6}, "spread_in_decades": 0.6}, {"celsius": 900, "log10_per_second": {"r²SCAN+rVV10": 6.9, "HSE06-D3(BJ)": 6.6, "rev-vdW-DF2": 7.0, "RPBE": 6.9}, "spread_in_decades": 0.4}, {"celsius": 1100, "log10_per_second": {"r²SCAN+rVV10": 7.8, "HSE06-D3(BJ)": 7.5, "rev-vdW-DF2": 7.9, "RPBE": 7.8}, "spread_in_decades": 0.4}]}, {"of": "Backwards from the path's end over the saddle. The molecule can desorb instead, so this doesn't rank gases by how readily they react.", "rates": [{"celsius": 700, "log10_per_second": {"r²SCAN+rVV10": 7.7, "HSE06-D3(BJ)": 7.7, "rev-vdW-DF2": 7.6, "RPBE": null}, "spread_in_decades": 0.1}, {"celsius": 900, "log10_per_second": {"r²SCAN+rVV10": 8.4, "HSE06-D3(BJ)": 8.5, "rev-vdW-DF2": null, "RPBE": null}}, {"celsius": 1100, "log10_per_second": {"r²SCAN+rVV10": 8.9, "HSE06-D3(BJ)": 9.0, "rev-vdW-DF2": null, "RPBE": null}}]}]}, "states": {"about": "All of these are r²SCAN+rVV10's, unless a key names another method. An atom's number is its place in the cell, and a bonded neighbour is any atom within about 1.3 times the sum of the covalent radii, which at a saddle can be a mere contact. Energies count from the surface before the step, with any arriving gas far away. An imaginary wavenumber is from DFT's curvature along a direction that the optimiser's model gave, so its size is a lower limit. Stiff vibrations are the harmonic ones above 1300 cm⁻¹, of the atoms around the reacting bonds alone. Atoms' moments are Hirshfeld's. A slab's gap and edges are those of the whole thin slab at its k-points, surface states and underside included, so they aren't the material's own. Those points omit Γ, so they can overstate even the slab's gap, and serve only to compare states. Where a molecule has no bound empty level, its LUMO is a state of its box. The dipole is the whole cell's, and is positive where its positive end is on top.", "in_order": [{"state": "the surface before the step", "is": "a minimum", "lengths_Å": {"Ga2–C114": 1.97}, "stiff_vibrations_per_cm": [1452, 1461, 3003, 3070, 3119, 3454], "bonded_neighbours_Å": {"Ga2": "N22 1.92, N23 1.97, N6 2.00, C114 1.97", "C114": "H115 1.09, H116 1.09, H117 1.10, Ga2 1.97"}, "bader_charges_e": {"Ga2": 1.57, "C114": -0.42}, "moments_muB": {"cell": 1.0, "N5": 0.77}, "gap_eV": {"r²SCAN+rVV10": 0.95, "HSE06-D3(BJ)": 1.88}, "band_edges_from_the_vacuum_eV": {"r²SCAN+rVV10": {"highest_filled": -5.5, "lowest_empty": -4.56}, "HSE06-D3(BJ)": {"highest_filled": -5.92, "lowest_empty": -4.04}}, "dipole_e_Å": 0.45}, {"state": "the arriving gas", "is": "a molecule of NH₃", "lengths_Å": {"N118–H119": 1.01}, "stiff_vibrations_per_cm": [1670, 1671, 3473, 3592, 3595], "bonded_neighbours_Å": {"N118": "H119 1.01, H120 1.01, H121 1.01", "H119": "N118 1.01"}, "bader_charges_e": {"N118": -1.05, "H119": 0.35}, "homo_lumo_gap_eV": {"r²SCAN+rVV10": 6.23, "HSE06-D3(BJ)": 6.76}}, {"state": "the path's start", "is": "a minimum", "energy_eV": -1.63, "lengths_Å": {"H119–C114": 2.5, "N118–H119": 1.02, "Ga2–C114": 1.98, "N118–Ga2": 3.69}, "bonded_neighbours_Å": {"Ga2": "N22 1.92, N23 1.95, N6 2.00, C114 1.98", "C114": "H115 1.09, H116 1.10, H117 1.10, Ga2 1.98", "N118": "H120 1.01, H119 1.02, H121 1.05, Ga3 2.05", "H119": "N118 1.02"}, "bader_charges_e": {"Ga2": 1.58, "C114": -0.41, "N118": -1.19, "H119": 0.41, "sum over the atoms from the gas": 0.1}, "moments_muB": {"cell": 1.0, "N5": 0.76}, "gap_eV": {"r²SCAN+rVV10": 0.87, "HSE06-D3(BJ)": 1.82}, "dipole_e_Å": 0.88, "other_bonds_since_the_reactants": "Ga3–N118 formed"}, {"state": "the saddle", "is": "a saddle", "energy_eV": -0.07, "lengths_Å": {"H119–C114": 1.29, "N118–H119": 1.54, "Ga2–C114": 2.24, "N118–Ga2": 3.25}, "angles_deg": {"N118–H119–C114": 164, "Ga2–C114–H119": 71}, "imaginary_wavenumber_per_cm": 918, "bonded_neighbours_Å": {"Ga2": "N22 1.88, N23 1.88, N6 1.95, C114 2.24", "C114": "H115 1.09, H116 1.10, H117 1.10, H119 1.29, Ga2 2.24", "N118": "H120 1.01, H121 1.02, Ga3 1.92", "H119": "C114 1.29"}, "bader_charges_e": {"Ga2": 1.66, "C114": -0.44, "N118": -1.26, "H119": 0.34}, "moments_muB": {"cell": 1.0, "N5": 0.76}, "gap_eV": {"r²SCAN+rVV10": 0.59, "HSE06-D3(BJ)": 1.53}, "dipole_e_Å": 0.8, "other_bonds_since_the_reactants": "Ga3–N118 formed"}, {"state": "the path's end", "is": "a minimum", "energy_eV": -0.98, "lengths_Å": {"H119–C114": 1.09, "N118–H119": 3.9, "Ga2–C114": 4.26, "N118–Ga2": 2.04}, "bonded_neighbours_Å": {"Ga2": "N23 1.91, N22 1.91, N6 1.97, N118 2.04", "C114": "H116 1.09, H119 1.09, H117 1.09, H115 1.10, Mg1 2.46", "N118": "H120 1.02, H121 1.02, Ga2 2.04, Ga3 2.15", "H119": "C114 1.09"}, "bader_charges_e": {"Ga2": 1.67, "C114": -0.14, "N118": -1.27, "H119": -0.01}, "moments_muB": {"cell": 1.0, "N5": 0.76}, "gap_eV": {"r²SCAN+rVV10": 0.83, "HSE06-D3(BJ)": 1.78}, "dipole_e_Å": 0.97, "other_bonds_since_the_reactants": "Mg1–C114 and Ga3–N118 formed"}, {"state": "the surface after the step", "is": "a minimum", "lengths_Å": {"N118–Ga2": 2.04}, "stiff_vibrations_per_cm": [1558, 3440, 3458, 3538], "bonded_neighbours_Å": {"Ga2": "N23 1.91, N22 1.91, N6 1.97, N118 2.04", "N118": "H120 1.02, H121 1.02, Ga2 2.04, Ga3 2.14"}, "bader_charges_e": {"Ga2": 1.67, "N118": -1.27}, "moments_muB": {"cell": 1.0, "N5": 0.76}, "gap_eV": {"r²SCAN+rVV10": 0.74, "HSE06-D3(BJ)": 1.69}, "band_edges_from_the_vacuum_eV": {"r²SCAN+rVV10": {"highest_filled": -4.97, "lowest_empty": -4.22}, "HSE06-D3(BJ)": {"highest_filled": -5.39, "lowest_empty": -3.7}}, "dipole_e_Å": 0.77, "other_bonds_since_the_reactants": "Ga3–N118 formed"}, {"state": "the leaving gas", "is": "a molecule of CH₄", "lengths_Å": {"H119–C114": 1.09}, "bonded_neighbours_Å": {"C114": "H116 1.09, H117 1.09, H119 1.09, H115 1.09", "H119": "C114 1.09"}, "bader_charges_e": {"C114": 0.02, "H119": 0.0}, "homo_lumo_gap_eV": {"r²SCAN+rVV10": 9.74, "HSE06-D3(BJ)": 10.18}}]}, "structures": {"about": "Positions in Å of the reacting groups and the atoms that hold them, with the vacuum along +z. The slab is periodic in its plane, so two bonded atoms may be printed a cell apart. The minima and saddles are r²SCAN+rVV10's.", "the path's start": "Mg1 1.61 2.44 13.93; Ga2 4.77 2.53 13.99; Ga3 7.93 2.67 13.85; N6 4.77 4.52 13.85; N22 3.27 1.93 12.97; N23 6.36 1.94 13.01; C114 4.68 2.12 15.93; H115 4.94 1.08 16.12; H116 5.30 2.79 16.53; H117 3.65 2.26 16.30; N118 7.97 1.64 15.61; H119 7.13 1.78 16.18; H120 8.78 1.82 16.19; H121 7.98 0.64 15.29", "the saddle": "Mg1 1.58 2.44 13.93; Ga2 4.83 2.56 13.80; Ga3 7.92 2.66 13.95; N6 4.78 4.50 13.86; N22 3.25 1.92 12.99; N23 6.39 1.93 12.95; C114 4.64 1.99 15.96; H115 4.22 1.00 15.76; H116 4.95 2.00 17.01; H117 3.87 2.77 15.93; N118 7.43 1.93 15.66; H119 5.89 2.07 15.66; H120 7.84 2.39 16.46; H121 7.64 0.94 15.70", "the path's end": "Mg1 1.59 2.46 13.99; Ga2 4.94 2.53 13.86; Ga3 7.78 2.67 13.89; N6 4.79 4.50 13.87; N22 3.30 1.94 13.07; N23 6.39 1.90 12.80; C114 1.58 1.90 16.39; H115 1.57 0.98 15.78; H116 1.59 1.58 17.43; H117 0.68 2.50 16.23; N118 6.28 2.26 15.37; H119 2.48 2.49 16.22; H120 6.28 2.84 16.20; H121 6.29 1.28 15.67"}, "run_times": ["relaxations with the learned potential PET-MAD and D3(BJ) (117 atoms): 26 s on 8 vCPUs (AMD EPYC).", "search for the step's paths with the learned potential PET-MAD and D3(BJ), 2 runs (121 atoms): 840 to 3,073 s each on 16 vCPUs (AMD EPYC, Intel Xeon).", "r²SCAN+rVV10 relaxation in our DFT code, with the learned potential PET-MAD choosing the steps, 10 runs (116 to 121 atoms): 253 to 969 s each on 16 vCPUs (AMD EPYC, Intel Xeon).", "r²SCAN+rVV10 single point in our DFT code, with a search for lower electronic states, 13 runs (116 to 121 atoms): 167 to 650 s each on 16 vCPUs (AMD EPYC, Intel Xeon).", "r²SCAN+rVV10 relaxation of a molecule in our DFT code, with the learned potential PET-MAD choosing the steps, 2 runs (4 to 5 atoms): 12 to 46 s each on 8 vCPUs (AMD EPYC, Intel Xeon).", "r²SCAN+rVV10 single point of a molecule in our DFT code, with a search for lower electronic states, 2 runs (4 to 5 atoms): 13 to 28 s each on 8 vCPUs (AMD EPYC, AMD EPYC 9755).", "r²SCAN+rVV10 search for saddles and their ends in our DFT code, with the learned potential PET-MAD choosing the steps (121 atoms): 3,814 s on 16 vCPUs (AMD EPYC).", "search for the lowest product with the learned potential PET-MAD and D3(BJ), 2 runs (121 atoms): 173 to 187 s each on 16 vCPUs (AMD EPYC, Intel Xeon).", "rev-vdW-DF2 single point in our DFT code, with a search for lower electronic states, 2 runs (116 to 117 atoms): 202 to 330 s each on 16 vCPUs (Intel Xeon).", "RPBE single point in our DFT code, with a search for lower electronic states, 2 runs (116 to 117 atoms): 103 to 243 s each on 16 vCPUs (AMD EPYC, Intel Xeon).", "HSE06-D3(BJ) single point in our DFT code, with a search for lower electronic states (116 atoms): 31 s on one H100.", "ωB97M-V single point in our DFT code, with a search for lower electronic states (116 atoms): 60 s on one H100.", "rev-vdW-DF2 single point of a molecule in our DFT code, with a search for lower electronic states, 2 runs (4 to 5 atoms): 10 to 22 s each on 8 vCPUs (AMD EPYC, AMD EPYC 9755).", "RPBE single point of a molecule in our DFT code, with a search for lower electronic states, 2 runs (4 to 5 atoms): 6 to 8 s each on 8 vCPUs (AMD EPYC, AMD EPYC 9755).", "HSE06-D3(BJ) single point of a molecule in our DFT code, with a search for lower electronic states, 2 runs (4 to 5 atoms): 11 to 15 s each on 8 vCPUs (AMD EPYC, AMD EPYC 9755).", "HSE06-D3(BJ) single point in our DFT code, with a search for lower electronic states (117 atoms): 478 s on 32 vCPUs (AMD EPYC).", "rev-vdW-DF2 single points on 4 structures in our DFT code, with a search for lower electronic states (121 atoms): 944 s on 16 vCPUs (AMD EPYC).", "RPBE single points on 4 structures in our DFT code, with a search for lower electronic states (121 atoms): 512 s on 16 vCPUs (AMD EPYC).", "HSE06-D3(BJ) single points on 4 structures in our DFT code, with a search for lower electronic states (121 atoms): 2,933 s on 32 vCPUs (Intel Xeon).", "r²SCAN+rVV10 force constants by finite differences in our DFT code, 5 runs (116 to 121 atoms): 1,467 to 4,500 s each on 16 vCPUs (AMD EPYC, Intel Xeon).", "r²SCAN+rVV10 force constants by finite differences in our DFT code, 2 runs (4 to 5 atoms): 40 to 125 s each on 8 vCPUs (AMD EPYC, Intel Xeon)."]}